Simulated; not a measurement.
{"material": "amorphous Sn₅₆Si₃₀Al₁₄ oxide", "nominal_atomic_percent": {"Al": 4.78, "O": 65.87, "Si": 10.24, "Sn": 19.11}, "how_its_cells_were_made": "The learned potential PET-MAD-S 1.6 cooled 6 melts of about 99 atoms (starting temperature 3600 to 4200 K) at 79 to 93 K/ps, with its pressure corrected to DFT's, to 45% of their starting temperature, and then to 300 K in a few ps. VASP, in r²SCAN+rVV10 without spin, then relaxed each glass's atoms and volume at 0 K. Springs kept the hot anions from pairing. So fast a quench leaves more disorder than a real glass has, and the composition may really crystallise or unmix.", "cell": "Number 1 of 6. One cell's values scatter about the glass's.", "atoms_in_the_cell": {"Al": 4, "O": 64, "Si": 10, "Sn": 19}, "structure": {"method": "A learned potential's quench, last relaxed in r²SCAN+rVV10 by our DFT code.", "cubic_cell_side_angstrom": 10.888, "positions_angstrom": {"Al": [[0.2, 3.12, 4.63], [0.18, 6.49, 4.34], [8.33, 1.17, 7.3], [8.06, 0.93, 9.9]], "O": [[6.4, 10.51, 4.53], [4.03, 8.66, 4.99], [8.39, 3.79, 8.03], [6.6, 2.93, 3.92], [2.6, 4.81, 1.0], [5.28, 10.23, 7.55], [2.07, 8.13, 1.03], [5.71, 2.74, 1.16], [6.79, 4.68, 10.08], [0.08, 3.77, 6.49], [8.81, 0.52, 0.62], [5.21, 4.22, 7.52], [10.39, 9.53, 1.99], [4.64, 8.15, 2.25], [3.68, 6.8, 10.36], [3.27, 6.48, 3.47], [9.37, 3.73, 4.38], [1.8, 2.2, 4.93], [0.48, 10.0, 7.25], [9.11, 7.67, 0.42], [0.9, 4.74, 4.24], [5.24, 0.4, 9.72], [0.49, 3.98, 9.07], [0.45, 6.36, 2.43], [8.23, 10.59, 6.48], [10.23, 1.54, 5.18], [2.7, 7.92, 8.03], [8.88, 10.39, 3.99], [7.66, 8.32, 5.52], [4.12, 4.15, 9.81], [9.28, 5.28, 9.92], [2.76, 10.55, 6.19], [2.55, 3.87, 7.58], [8.5, 2.72, 10.39], [6.33, 7.54, 10.74], [8.4, 2.59, 2.18], [2.46, 10.65, 9.3], [10.81, 4.12, 0.68], [3.31, 1.33, 0.39], [4.1, 1.94, 8.4], [5.44, 1.47, 6.43], [9.4, 0.79, 8.68], [0.99, 1.68, 7.69], [6.99, 1.4, 8.47], [0.2, 2.59, 2.72], [5.34, 5.49, 1.46], [9.88, 7.89, 3.91], [0.63, 9.98, 4.44], [7.38, 8.87, 2.32], [4.09, 9.42, 10.56], [7.48, 10.0, 10.0], [1.32, 7.22, 5.42], [7.15, 5.05, 5.71], [0.45, 9.15, 10.08], [5.65, 7.4, 8.27], [7.79, 5.74, 2.64], [2.91, 3.01, 2.66], [0.47, 1.37, 10.68], [0.74, 6.39, 10.37], [5.9, 6.91, 3.97], [9.59, 6.08, 5.48], [4.1, 3.54, 4.92], [3.96, 0.96, 4.02], [7.89, 2.39, 6.07]], "Si": [[10.85, 5.01, 10.18], [8.21, 4.13, 9.58], [10.23, 9.44, 3.63], [5.41, 0.96, 8.08], [1.04, 3.32, 7.72], [7.74, 9.87, 5.16], [3.71, 0.17, 10.26], [4.41, 7.59, 3.84], [3.97, 3.54, 8.29], [3.27, 2.4, 4.15]], "Sn": [[7.85, 6.64, 4.59], [1.96, 8.68, 6.41], [1.15, 4.38, 2.31], [0.94, 0.54, 5.86], [8.51, 9.48, 0.85], [0.11, 7.73, 0.94], [8.46, 1.96, 4.13], [5.86, 3.4, 5.78], [5.81, 9.08, 9.34], [10.04, 2.18, 0.97], [5.39, 6.0, 9.66], [2.37, 8.42, 9.87], [6.47, 7.21, 1.82], [3.85, 3.18, 0.81], [9.0, 4.33, 6.27], [6.8, 3.97, 2.19], [3.39, 6.65, 1.46], [4.66, 10.63, 5.43], [0.43, 0.13, 9.12]]}}, "density": {"method": "The volume that VASP's r²SCAN+rVV10 gave after the learned potential's quench.", "known_error": "It was 4% from the measured density (root mean square) in 45 oxide glasses and dense films.", "g_per_cm3": 4.72}, "thermal_conductivity": {"method": "Calculated by the harmonic theory of Allen and Feldman, in r²SCAN+rVV10 without spin, by our plane-wave PAW DFT code. That relaxed the cell's atoms again at its volume, to 0.003 eV/Å, and found its force constants by perturbation theory, at 500 eV and Γ. They were interpolated to 4×4×4 wavevectors, with the long-ranged forces of the Born charges. A mode's diffusivity sums its couplings to the others by the heat flux, and we gave that sum's delta function a Gaussian's standard deviation of 1.4 meV, which is four spacings of the lower half of the modes. The modes have Bose–Einstein statistics, and the structure is frozen at every temperature. Anharmonicity, the long free paths of sound waves, any electrons' heat and a film's interfaces are left out.", "known_error": "It usually reads low, and it failed its check on films. For about 55 bulk oxide glasses at room temperature, it gave a median 0.8 of the measured value, and 0.65 to 1.1 for eight in ten. About a quarter of those were measured as diffusivities, which we multiplied by our own heat capacities. For 19 oxide and nitride films the median was 0.8 too, but that range was 0.5 to 1.6, and it predicted the changes between one laboratory's films no better than assuming none. In–Zn and In–Ga–Zn oxides read 0.45 to 0.75, and no oxide of Hf or Zr could be checked. Other temperatures are nearly unchecked, and the cold values can be much lower still, as Si₃N₄'s was at 100 K.", "at_300_k_w_per_m_k": 0.637, "along_x_y_and_z_at_300_k_w_per_m_k": [0.663, 0.607, 0.642], "by_temperature_w_per_m_k": {"100 K": 0.343, "150 K": 0.456, "200 K": 0.537, "250 K": 0.595, "300 K": 0.637, "400 K": 0.691, "500 K": 0.723, "600 K": 0.742}}, "dielectric_response": {"method": "Perturbation theory in r²SCAN+rVV10 by our DFT code, on a shifted 2×2×2 mesh, with the ions' part from the harmonic modes at Γ. One soft mode can dominate that part in a cell.", "known_error": "These weren't themselves checked against measurements. In 356 oxide cells both constants were a median 2% above those of a method in VASP, whose static constant erred by about 25% against measured oxides. That one was 1.6 to 1.8 times too high for five of nine films with much La or Zr, and only 0.4 to 0.6 of the four highest measured constants, those of Nb₂O₅, SrTa₂O₆, LaLuO₃ and a bismuth borate.", "electronic_dielectric_constant": 3.33, "static_dielectric_constant": 9.77, "mean_born_charges_e": {"Al": 2.97, "O": -1.87, "Si": 3.35, "Sn": 3.91}}, "run_times": ["r²SCAN+rVV10 relaxation, perturbation theory with a field and Allen–Feldman sums in our DFT code (97 atoms): 475 s on 16 vCPUs (AMD EPYC)."]}